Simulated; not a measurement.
{"formula": "Ca4MgAl2Si3O14", "space_group": "P1", "property": "infrared spectrum", "method": {"name": "r²SCAN, from the harmonic vibrations at Γ and the Born charges", "program": "dft", "known_error": "In our tests of r²SCAN on 200 measured infrared and Raman lines of 41 crystals, half of the frequencies were within 1.6% and nine in ten within 7%, soft ones worst, but no intensity was compared with a measurement."}, "notes": ["By symmetry, the optical modes are 69A, seen in both Raman and infrared spectra.", "Only a few kinds of bond are examined in naming a mode's motion, so it may also stretch others.", "The lines are at their harmonic, transverse frequencies. Stability away from Γ wasn't calculated. Intensities are areas, averaged over directions and for a mole of the formula as it's written. A relative one has the largest as 100. Only the main shares of the kinetic energy are given.", "The remaining notes are on the crystal's structure and ground state.", "The gap in r²SCAN is typically 20 to 30% too narrow, by our tests."], "caution": "Some of these results are doubtful; see the notes after them.", "structure": {"cell": {"a": 5.023, "b": 7.742, "c": 7.777, "alpha": 90.12, "beta": 89.68, "gamma": 89.62}, "sites": [["Ca", "1a", 0, 0, 0], ["Ca", "1a", 0.0238, 0.3421, 0.332], ["Ca", "1a", 0.0233, 0.849, 0.5247], ["Ca", "1a", 0.0347, 0.5292, 0.8442], ["Mg", "1a", 0.5222, 0.1776, 0.6641], ["Al", "1a", 0.5291, 0.6765, 0.1741], ["Al", "1a", 0.5688, 0.8137, 0.8133], ["Si", "1a", 0.4626, 0.0313, 0.3042], ["Si", "1a", 0.4741, 0.3224, 0.0303], ["Si", "1a", 0.585, 0.5349, 0.5222], ["O", "1a", 0.2275, 0.8096, 0.8139], ["O", "1a", 0.266, 0.5389, 0.5169], ["O", "1a", 0.3056, 0.0904, 0.477], ["O", "1a", 0.3316, 0.2924, 0.8483], ["O", "1a", 0.3312, 0.4989, 0.1093], ["O", "1a", 0.3242, 0.8483, 0.2467], ["O", "1a", 0.3469, 0.168, 0.1556], ["O", "1a", 0.7083, 0.6628, 0.6683], ["O", "1a", 0.7283, 0.6058, 0.3442], ["O", "1a", 0.7257, 0.7455, 0.0046], ["O", "1a", 0.7294, 0.3513, 0.5545], ["O", "1a", 0.7383, 0.9995, 0.7567], ["O", "1a", 0.7804, 0.0276, 0.3053], ["O", "1a", 0.792, 0.3239, 0.039]], "relaxed_in": "r²SCAN", "starting_structure": "a calculated one from the Materials Project"}, "values": {"infrared_active_lines": 69, "strongest_line_cm-1": 831, "its_intensity_km_per_mol": 905, "total_intensity_km_per_mol": 14664, "highest_polar_longitudinal_frequency_cm-1": 1083, "lines": [{"frequency_cm-1": 54, "symmetry": "A", "relative_intensity": 3, "raman_active": true, "kinetic_energy": "O 58%, Ca 35%"}, {"frequency_cm-1": 83, "symmetry": "A", "relative_intensity": 1, "raman_active": true, "kinetic_energy": "O 50%, Ca 39%"}, {"frequency_cm-1": 90, "symmetry": "A", "relative_intensity": 0, "raman_active": true, "kinetic_energy": "Ca 70%, O 24%"}, {"frequency_cm-1": 96, "symmetry": "A", "relative_intensity": 6, "raman_active": true, "kinetic_energy": "Ca 49%, O 41%"}, {"frequency_cm-1": 130, "symmetry": "A", "relative_intensity": 56, "raman_active": true, "kinetic_energy": "Ca 69%, O 24%"}, {"frequency_cm-1": 143, "symmetry": "A", "relative_intensity": 42, "raman_active": true, "kinetic_energy": "Ca 60%, O 29%"}, {"frequency_cm-1": 149, "symmetry": "A", "relative_intensity": 19, "raman_active": true, "kinetic_energy": "Ca 65%, O 25%"}, {"frequency_cm-1": 163, "symmetry": "A", "relative_intensity": 2, "raman_active": true, "kinetic_energy": "Ca 57%, O 30%"}, {"frequency_cm-1": 169, "symmetry": "A", "relative_intensity": 7, "raman_active": true, "kinetic_energy": "O 44%, Ca 33%, Si 16%"}, {"frequency_cm-1": 172, "symmetry": "A", "relative_intensity": 3, "raman_active": true, "kinetic_energy": "Ca 46%, O 29%"}, {"frequency_cm-1": 173, "symmetry": "A", "relative_intensity": 7, "raman_active": true, "kinetic_energy": "Ca 41%, O 41%"}, {"frequency_cm-1": 184, "symmetry": "A", "relative_intensity": 1, "raman_active": true, "kinetic_energy": "O 56%, Ca 21%"}, {"frequency_cm-1": 185, "symmetry": "A", "relative_intensity": 3, "raman_active": true, "kinetic_energy": "O 45%, Ca 36%"}, {"frequency_cm-1": 199, "symmetry": "A", "relative_intensity": 3, "raman_active": true, "kinetic_energy": "O 56%, Ca 24%"}, {"frequency_cm-1": 203, "symmetry": "A", "relative_intensity": 4, "raman_active": true, "kinetic_energy": "O 70%, Si 15%"}, {"frequency_cm-1": 205, "symmetry": "A", "relative_intensity": 0, "raman_active": true, "kinetic_energy": "O 53%, Ca 15%"}, {"frequency_cm-1": 215, "symmetry": "A", "relative_intensity": 16, "raman_active": true, "kinetic_energy": "O 55%, Ca 25%"}, {"frequency_cm-1": 226, "symmetry": "A", "relative_intensity": 21, "raman_active": true, "kinetic_energy": "O 43%, Ca 33%, Al 17%"}, {"frequency_cm-1": 231, "symmetry": "A", "relative_intensity": 7, "raman_active": true, "kinetic_energy": "Ca 45%, O 39%"}, {"frequency_cm-1": 240, "symmetry": "A", "relative_intensity": 10, "raman_active": true, "kinetic_energy": "O 62%, Ca 22%"}, {"frequency_cm-1": 242, "symmetry": "A", "relative_intensity": 9, "raman_active": true, "kinetic_energy": "O 72%"}, {"frequency_cm-1": 251, "symmetry": "A", "relative_intensity": 1, "raman_active": true, "kinetic_energy": "Ca 43%, O 40%"}, {"frequency_cm-1": 254, "symmetry": "A", "relative_intensity": 5, "raman_active": true, "kinetic_energy": "O 75%"}, {"frequency_cm-1": 261, "symmetry": "A", "relative_intensity": 30, "raman_active": true, "kinetic_energy": "Ca 49%, O 43%"}, {"frequency_cm-1": 271, "symmetry": "A", "relative_intensity": 31, "raman_active": true, "kinetic_energy": "O 66%, Ca 19%"}, {"frequency_cm-1": 277, "symmetry": "A", "relative_intensity": 9, "raman_active": true, "kinetic_energy": "O 69%, Ca 26%"}, {"frequency_cm-1": 284, "symmetry": "A", "relative_intensity": 7, "raman_active": true, "kinetic_energy": "O 64%"}, {"frequency_cm-1": 293, "symmetry": "A", "relative_intensity": 14, "raman_active": true, "kinetic_energy": "O 68%, Ca 20%"}, {"frequency_cm-1": 300, "symmetry": "A", "relative_intensity": 11, "raman_active": true, "kinetic_energy": "O 69%, Ca 19%"}, {"frequency_cm-1": 306, "symmetry": "A", "relative_intensity": 2, "raman_active": true, "kinetic_energy": "O 76%"}, {"frequency_cm-1": 320, "symmetry": "A", "relative_intensity": 3, "raman_active": true, "kinetic_energy": "O 63%, Ca 22%"}, {"frequency_cm-1": 328, "symmetry": "A", "relative_intensity": 21, "raman_active": true, "kinetic_energy": "O 47%, Ca 24%"}, {"frequency_cm-1": 354, "symmetry": "A", "relative_intensity": 2, "raman_active": true, "kinetic_energy": "O 58%, Mg 17%"}, {"frequency_cm-1": 357, "symmetry": "A", "relative_intensity": 9, "raman_active": true, "kinetic_energy": "O 59%, Mg 18%"}, {"frequency_cm-1": 374, "symmetry": "A", "relative_intensity": 14, "raman_active": true, "kinetic_energy": "O 56%, Ca 19%"}, {"frequency_cm-1": 400, "symmetry": "A", "relative_intensity": 58, "raman_active": true, "kinetic_energy": "O 63%, Mg 16%"}, {"frequency_cm-1": 403, "symmetry": "A", "relative_intensity": 55, "raman_active": true, "kinetic_energy": "O 69%, Al 16%"}, {"frequency_cm-1": 409, "symmetry": "A", "relative_intensity": 36, "raman_active": true, "kinetic_energy": "O 65%, Al 18%"}, {"frequency_cm-1": 440, "symmetry": "A", "relative_intensity": 38, "raman_active": true, "kinetic_energy": "O 58%, Al 24%"}, {"frequency_cm-1": 450, "symmetry": "A", "relative_intensity": 3, "raman_active": true, "kinetic_energy": "O 65%, Si 32%"}, {"frequency_cm-1": 463, "symmetry": "A", "relative_intensity": 39, "raman_active": true, "kinetic_energy": "O 68%, Si 24%"}, {"frequency_cm-1": 479, "symmetry": "A", "relative_intensity": 23, "raman_active": true, "kinetic_energy": "O 78%, Si 17%"}, {"frequency_cm-1": 486, "symmetry": "A", "relative_intensity": 3, "raman_active": true, "kinetic_energy": "O 86%"}, {"frequency_cm-1": 511, "symmetry": "A", "relative_intensity": 8, "raman_active": true, "kinetic_energy": "O 85%"}, {"frequency_cm-1": 527, "symmetry": "A", "relative_intensity": 2, "raman_active": true, "kinetic_energy": "O 84%"}, {"frequency_cm-1": 530, "symmetry": "A", "relative_intensity": 3, "raman_active": true, "kinetic_energy": "O 88%"}, {"frequency_cm-1": 584, "symmetry": "A", "relative_intensity": 14, "raman_active": true, "kinetic_energy": "O 60%, Mg 23%"}, {"frequency_cm-1": 593, "symmetry": "A", "relative_intensity": 24, "raman_active": true, "kinetic_energy": "O 62%, Mg 23%"}, {"frequency_cm-1": 608, "symmetry": "A", "relative_intensity": 16, "raman_active": true, "kinetic_energy": "O 67%"}, {"frequency_cm-1": 631, "symmetry": "A", "relative_intensity": 4, "raman_active": true, "kinetic_energy": "O 54%, Si 23%"}, {"frequency_cm-1": 638, "symmetry": "A", "relative_intensity": 7, "raman_active": true, "kinetic_energy": "O 60%, Al 16%"}, {"frequency_cm-1": 660, "symmetry": "A", "relative_intensity": 24, "raman_active": true, "kinetic_energy": "O 62%, Si 25%"}, {"frequency_cm-1": 670, "symmetry": "A", "relative_intensity": 5, "raman_active": true, "kinetic_energy": "O 47%, Si 28%, Al 24%"}, {"frequency_cm-1": 686, "symmetry": "A", "relative_intensity": 4, "raman_active": true, "kinetic_energy": "O 49%, Al 31%, Si 18%"}, {"frequency_cm-1": 709, "symmetry": "A", "relative_intensity": 45, "raman_active": true, "kinetic_energy": "O 48%, Al 29%, Si 21%"}, {"frequency_cm-1": 773, "symmetry": "A", "relative_intensity": 48, "raman_active": true, "kinetic_energy": "O 69%, Al 28%"}, {"frequency_cm-1": 831, "symmetry": "A", "relative_intensity": 100, "raman_active": true, "kinetic_energy": "O 62%, Al 37%"}, {"frequency_cm-1": 853, "symmetry": "A", "relative_intensity": 90, "raman_active": true, "kinetic_energy": "O 80%", "motion": "stretches Si–O"}, {"frequency_cm-1": 855, "symmetry": "A", "relative_intensity": 51, "raman_active": true, "kinetic_energy": "O 68%, Al 29%"}, {"frequency_cm-1": 906, "symmetry": "A", "relative_intensity": 71, "raman_active": true, "kinetic_energy": "O 73%, Si 23%", "motion": "stretches Si–O"}, {"frequency_cm-1": 909, "symmetry": "A", "relative_intensity": 31, "raman_active": true, "kinetic_energy": "O 74%, Si 24%", "motion": "stretches Si–O"}, {"frequency_cm-1": 916, "symmetry": "A", "relative_intensity": 63, "raman_active": true, "kinetic_energy": "O 71%, Si 26%", "motion": "stretches Si–O"}, {"frequency_cm-1": 928, "symmetry": "A", "relative_intensity": 62, "raman_active": true, "kinetic_energy": "O 73%, Si 25%", "motion": "stretches Si–O"}, {"frequency_cm-1": 966, "symmetry": "A", "relative_intensity": 41, "raman_active": true, "kinetic_energy": "O 66%, Si 32%", "motion": "stretches Si–O"}, {"frequency_cm-1": 974, "symmetry": "A", "relative_intensity": 49, "raman_active": true, "kinetic_energy": "O 74%, Si 25%", "motion": "stretches Si–O"}, {"frequency_cm-1": 996, "symmetry": "A", "relative_intensity": 66, "raman_active": true, "kinetic_energy": "O 63%, Si 35%", "motion": "stretches Si–O"}, {"frequency_cm-1": 1013, "symmetry": "A", "relative_intensity": 17, "raman_active": true, "kinetic_energy": "O 62%, Si 37%", "motion": "stretches Si–O"}, {"frequency_cm-1": 1018, "symmetry": "A", "relative_intensity": 63, "raman_active": true, "kinetic_energy": "O 66%, Si 31%", "motion": "stretches Si–O"}, {"frequency_cm-1": 1026, "symmetry": "A", "relative_intensity": 76, "raman_active": true, "kinetic_energy": "O 56%, Si 44%", "motion": "stretches Si–O"}]}, "ground_state": {"method": "r²SCAN", "program": "dft", "energy_above_hull_meV_per_atom": 35, "magnetic_order": "none"}, "notes_on_the_results": {"notes": ["The second strongest line, at 853 cm⁻¹, is 90% as strong as the strongest, so a small error could make them change places.", "The Born charges, as means over directions and each element's atoms, are 2.39 for Ca, 1.91 for Mg, 2.50 for Al, 2.89 for Si and −1.80 for O. A line's dipole needn't follow from the mean Born charges, since their principal values run from −2.80 to −1.33 for O."]}, "run_times": {"this_property": ["r²SCAN DFPT Γ-point phonons, permittivity and Born charges with their ground state (24 atoms, 36 k-points, further k-points of its own for the field's response): 3.2 min on 16 vCPUs (Intel Xeon)."]}}